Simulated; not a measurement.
{"formula": "CoNiCu2", "space_group": "R3m", "property": "magnetocrystalline anisotropy and orbital moments", "method": {"name": "r²SCAN with spin–orbit coupling, in the projected form, by second variation, summed by tetrahedra", "program": "dft", "known_error": "On 20 ferromagnetic metals in our tests, given their measured structures and orders, it had the measured easy direction for 16 and the anisotropy constant within a factor of two for 10, but another order can reverse its sign. r²SCAN has no unique form for spins that can tilt. On 60 random magnets with small cells, in the DFT code but with smearing, older PAW data and coarser k-meshes, the spin–orbit part in its multicollinear form, which we trust less, differed from the projected form's by a median of 21%, and had the other sign for 6. In the projected form, second variation came within 10% of self-consistent runs for 56 of the 58 of those that had both."}, "notes": ["The anisotropy field is 2K/M, the magnetic hardness is √(K/μ₀M²), and the bound on the energy product is for a coercivity as large as that field.", "The anisotropy is for 0 K, and includes the dipolar energy. We haven't tested the orbital moments against measurements.", "The remaining notes are on the crystal's structure and ground state.", "r²SCAN puts the magnetic metals Cr, Fe and Co too low in energy beside many of their compounds, so one that has been made can seem unstable, most of all where that element is among its competing phases.", "r²SCAN can give a metal moments that are too large, or that the real one lacks, and can choose the wrong order."], "caution": "The crystal's structure or ground state is in some doubt; see the notes after the results.", "values": {"anisotropy_constant_MJ_per_m3": 0.49, "anisotropy_energy_meV_per_magnetic_atom": 0.068, "easy_axis": "c", "direction_is_clear_of_the_k_point_error": true, "anisotropy_field_T": 1.9, "magnetic_hardness_parameter": 1.21, "bound_on_the_energy_product_kJ_per_m3": 84, "spin_magnetisation_T": 0.65, "orbital_moments_μB": {"spins along c": {"Co": 0.08, "Ni": 0.048}, "spins along a": {"Co": 0.08, "Ni": 0.042}}}, "structure": {"cell": {"a": 2.486, "c": 24.808}, "sites": [["Co", "3a", 0, 0, 0], ["Ni", "3a", 0, 0, 0.2528], ["Cu", "3a", 0, 0, 0.5027], ["Cu", "3a", 0, 0, 0.7517]], "relaxed_in": "r²SCAN", "starting_structure": "a calculated one from the Alexandria database"}, "ground_state": {"method": "r²SCAN", "program": "dft", "energy_above_hull_meV_per_atom": 64, "magnetic_order": "ferromagnetic", "kind_of_order_is_decided_in_this_method": false}, "notes_on_the_results": {"notes": ["Spin–orbit coupling is added to the collinear state by second variation. In r²SCAN the spin moments within atomic spheres are Co 1.98, Ni 0.69 μB. The magnetic atoms are taken to be those of Co and Ni.", "The easy axis is c. Spins at right angles to it, along a, cost 0.068 meV per magnetic atom more, so K = 0.49 MJ/m³, to within about 0.06 from the k-points and how they are summed.", "In meV per magnetic atom, the energy along a less that along c is made of +0.107 from spin–orbit coupling in second variation with smearing, −0.005 from removing the smearing and −0.034 from the dipolar fields between the atoms (without a sample's shape). Half the change in each element's spin–orbit energy is Co +0.057, Ni +0.037, Cu +0.013. That splits what two elements cause together equally between them, and would add up to the first part if second order were exact.", "Orbital moments are means over a site's atoms, projected on orthogonalised (Löwdin) atomic orbitals, in second variation, and positive where parallel to the atom's spin.", "The dipolar part is summed over the spin density of the run without spin–orbit coupling. It leaves out each atom's field on itself, taking an atom to be all the points that lie nearest to it.", "In its projected form, r²SCAN sees the spin density only along the direction that is being tested, so a tilt of the spins away from that direction has no exchange field.", "The finest k-mesh has 8,192 points. The directions' energies are summed on it by tetrahedra, which have no smearing but converge more slowly with the k-mesh. The density, the spin and orbital moments and the elements' shares have a Gaussian smearing of 0.1 eV. The PAW data and the cutoff, of 561 eV, are the defaults of the DFT code.", "The remaining notes are on the crystal's structure and ground state.", "The magnetic order is undecided, since the lowest states are too close to rank with confidence."]}, "run_times": {"this_property": ["r²SCAN single point (4 atoms, 1,024 k-points, spin-polarised): 23 s on 4 vCPUs (Intel Xeon).", "NumPy and SciPy, dipolar sum over the spin density: 1 s on 4 vCPUs (Intel Xeon).", "r²SCAN single point with force-theorem magnetic anisotropy, continued from the converged state (4 atoms, 1,024 k-points, 8,192-point k-mesh for the non-self-consistent bands, spin-polarised): 2.5 min on 4 vCPUs (Intel Xeon).", "Together these used 11 vCPU-minutes."]}}